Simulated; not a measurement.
{"formula": "Zr2VAg", "space_group": "P4/mmm", "property": "altermagnetism and spin splitting", "method": {"name": "r²SCAN", "program": "dft", "known_error": "Its classing of a given order agreed with a second analysis for all 137 antiferromagnets in our tests, so it is as sure as the calculated order and structure."}, "notes": ["The remaining notes are on the crystal's structure and ground state.", "r²SCAN can give a metal moments that are too large, or that the real one lacks, and can choose the wrong order."], "values": {"is_altermagnet": false, "largest_spin_moment_within_a_sphere_μB": 1.93}, "structure": {"cell": {"a": 3.319, "c": 7.115}, "sites": [["Zr", "2g", 0, 0, 0.2338], ["V", "1c", 0.5, 0.5, 0], ["Ag", "1d", 0.5, 0.5, 0.5]], "relaxed_in": "r²SCAN", "starting_structure": "a calculated one from the Alexandria database"}, "ground_state": {"method": "r²SCAN", "program": "dft", "energy_above_hull_meV_per_atom": 51, "magnetic_order": "antiferromagnetic"}, "notes_on_the_results": {"notes": ["In the calculated order, spins are parallel out to 6.64 Å, and opposed in all of the V–V pairs at 7.12 Å and in none at 7.42 Å. The real crystal's pattern can be another.", "It isn't an altermagnet, since a translation takes one spin's atoms to the other's, which makes the two spins' bands the same at every k-point. None of the orders that were searched is one."]}}